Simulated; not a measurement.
{"formula": "Ge3SiO8", "space_group": "P3_221", "property": "lattice thermal conductivity", "of": {"temperature_K": 600}, "method": {"name": "the phonons' Boltzmann equation with three-phonon, four-phonon and isotope scattering, and wave-like tunnelling between branches, on forces from r²SCAN", "program": "The DFT code, phono3py 4.13 and FourPhonon 1.3, with our own scripts for the force constants", "known_error": "In our test of r²SCAN near 300 K on 44 crystals that are bonded in three dimensions, it lay typically 13% above single crystals' measured values and 50% above polycrystals', and one in ten was off by a factor of 2."}, "notes": ["The conductivity is the ordered model's. Scattering by disorder is left out, so the disordered alloy's may be several times lower, above all where it mixes unlike masses.", "The conductivity is a mean over directions, for the perfect lattice as it is at 0 K, whether or not that survives to this temperature.", "The force constants were fitted to the forces in 48 randomly displaced supercells, with Born charges found by perturbation theory with r²SCAN.", "The strongest bonds set the cubic forces' share, which says little of a loosely held atom.", "The carriers' medians are weighted by the heat that each mode carries, and that of the free path needn't be the product of the other two. These medians follow whichever modes still carry the heat, so more scattering can raise them.", "The carriers' speed along a direction is only its part that way, and the figures that name no direction are of the mean.", "Branches are counted from the lowest at each wavevector.", "The phonons' mesh has 175 wavevectors, and a listed mode's share of the heat is that of all its equivalent wavevectors together. The modes nearest Γ also stand for the longer waves that the mesh misses, so their shares, and those of the lowest frequencies, depend on the mesh. The four-phonon rates are sampled at random, so the lifetime and share of a mode that is scattered mostly that way can be far off.", "Tunnelling between branches is in the conductivity, and is left out of the shares of the heat and of the medians. Tunnelling isn't calculated again for any figure in grains, with one isotope or without four-phonon scattering.", "The grains' walls are taken to scatter every phonon.", "Wavevectors q are in the reciprocal axes of the conventional cell.", "The remaining notes are on the crystal's structure and ground state.", "The gap in r²SCAN is typically 20 to 30% too narrow, by our tests."], "structure": {"cell": {"a": 9.944, "c": 5.6}, "sites": [["Ge", "3a", 0.2703, 0, "2/3"], ["Ge", "6c", 0.2274, 0.73, 0.0142], ["Si", "3a", 0.7774, 0, "2/3"], ["O", "6c", 0.0523, 0.7101, 0.109], ["O", "6c", 0.0579, 0.1987, 0.0944], ["O", "6c", 0.1476, 0.4494, 0.4339], ["O", "6c", 0.1943, 0.5485, 0.9233]], "relaxed_in": "r²SCAN", "starting_structure": "an ordered model of a disordered alloy, made by putting other elements into a structure from the Materials Project or the Crystallography Open Database and relaxing it with the learned potential PET-OMat"}, "values": {"conductivity_W_per_m_K": 2.8, "conductivity_by_axis_W_per_m_K": {"a": 2.0, "b": 2.0, "c": 4.2}, "isotopically_pure_conductivity_W_per_m_K": 2.8, "conductivity_in_100_nm_grains_W_per_m_K": 2.2, "lattice_thermal_diffusivity_mm2_per_s": 1.0, "isochoric_heat_capacity_MJ_per_m3_K": 2.72, "heat_carriers": {"median_free_path_nm": 28, "median_speed_km_per_s": 3.0, "median_lifetime_ps": 8.4, "percent_of_heat_capacity_that_carries_half_the_heat": 0.4}, "heat_carriers_along_the_best_direction": {"median_speed_km_per_s": 2.4, "median_lifetime_ps": 6.9, "percent_of_heat_capacity_that_carries_half_the_heat": 0.25}, "heat_carriers_along_the_worst_direction": {"median_speed_km_per_s": 2.0, "median_lifetime_ps": 9.6, "percent_of_heat_capacity_that_carries_half_the_heat": 0.16}, "frequency_below_which_heat_is_carried_cm-1": {"50%": 44, "90%": 151}, "percent_of_heat_by_frequency_cm-1": {"0 to 25": 4, "25 to 50": 50, "50 to 75": 22, "75 to 100": 8, "100 to 125": 3, "125 to 150": 3, "150 to 175": 3, "175 to 200": 2, "200 to 225": 1, "over 225": 4}, "percent_of_heat_by_branch": {"1": 19, "2": 31, "3": 21, "4": 3, "5": 1, "6": 1, "7 to 108": 23}, "modes_that_carry_the_most_heat": [{"branch": 2, "at": "q = (1/5, 0, 0)", "equivalent_wavevectors": 6, "frequency_cm-1": 25, "speed_km_per_s": 3.2, "lifetime_ps": 29, "percent_of_heat": 7.6}, {"branch": 3, "at": "q = (1/5, 0, 0)", "equivalent_wavevectors": 6, "frequency_cm-1": 32, "speed_km_per_s": 4.1, "lifetime_ps": 14, "percent_of_heat": 6.1}, {"branch": 3, "at": "q = (0, 0, 1/7)", "equivalent_wavevectors": 2, "frequency_cm-1": 44, "speed_km_per_s": 5.0, "lifetime_ps": 20, "percent_of_heat": 5.4}, {"branch": 2, "at": "q = (1/5, 0, 1/7)", "equivalent_wavevectors": 6, "frequency_cm-1": 34, "speed_km_per_s": 3.0, "lifetime_ps": 24, "percent_of_heat": 5.2}, {"branch": 2, "at": "q = (0, 0, 1/7)", "equivalent_wavevectors": 2, "frequency_cm-1": 29, "speed_km_per_s": 3.9, "lifetime_ps": 25, "percent_of_heat": 4.0}, {"branch": 2, "at": "q = (0, 1/5, 1/7)", "equivalent_wavevectors": 6, "frequency_cm-1": 36, "speed_km_per_s": 3.1, "lifetime_ps": 17, "percent_of_heat": 4.0}, {"branch": 3, "at": "q = (0, 1/5, 1/7)", "equivalent_wavevectors": 6, "frequency_cm-1": 57, "speed_km_per_s": 4.7, "lifetime_ps": 7.4, "percent_of_heat": 4.0}, {"branch": 1, "at": "q = (1/5, 0, 0)", "equivalent_wavevectors": 6, "frequency_cm-1": 18, "speed_km_per_s": 2.4, "lifetime_ps": 25, "percent_of_heat": 3.6}], "heat_capacity_weighted_anharmonic_linewidth_percent_of_frequency": 3.9, "that_linewidth_without_four_phonon_scattering_percent": 2.4, "cubic_forces_at_classical_thermal_displacements_percent_of_harmonic": 20, "four_phonon_percent_of_heat_carrying_phonons_scattering": 33, "tunnelling_percent_of_conductivity": 28}, "ground_state": {"method": "r²SCAN", "program": "dft", "energy_above_hull_meV_per_atom": 51, "magnetic_order": "none"}, "notes_on_the_results": {"notes": ["The conductivity would be 43% higher without four-phonon scattering, and unchanged in the relaxation-time approximation.", "Our own correction for the longest sound waves, which phono3py's mesh samples poorly, gives 15% of the conductivity.", "A separate calculation of its harmonic spectrum, by frozen waves, found no imaginary mode at its own wavevectors."]}, "run_times": {"this_property": ["Drawing of randomly displaced supercells: 4 s on 4 vCPUs (Intel Xeon).", "r²SCAN single point, 52 runs: from 10 s (108 atoms, 4 k-points) to 41 s (180 atoms, 4 k-points) on 16 vCPUs (AMD EPYC), summing to 21 min.", "r²SCAN DFPT permittivity and Born charges with their ground state (36 atoms, 36 k-points, 36-point k-mesh for the density and further k-points of its own for the field's response): 45 s on 16 vCPUs (AMD EPYC).", "phono3py and FourPhonon, phonon Boltzmann transport with three-phonon scattering and randomly sampled four-phonon processes, after a fit of force constants to given forces (36 atoms, 175 three-phonon q-points): 8.8 min on 16 vCPUs (Intel Xeon).", "Together these used 8.1 vCPU-hours."]}}